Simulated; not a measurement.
{"formula": "CoRuTe4", "space_group": "P2_1/c", "property": "band gap", "method": {"name": "HSE06, without phonons or spin–orbit coupling", "program": "dft", "known_error": "In our tests HSE06 left no gap in two magnets that are measured to have one of about 1 eV or more."}, "notes": ["The calculation keeps the crystal's symmetry, so it could miss a gap that needs orbitals or charges to order, or atoms to pair.", "The remaining notes are on the crystal's structure and ground state.", "r²SCAN can give a metal moments that are too large, or that the real one lacks, and can choose the wrong order."], "values": {"band_gap_eV": 0.0}, "structure": {"cell": {"a": 6.398, "b": 6.441, "c": 6.429, "beta": 90.25}, "sites": [["Co", "2a", 0, 0, 0], ["Ru", "2d", 0.5, 0, 0.5], ["Te", "4e", 0.1269, 0.1291, 0.627], ["Te", "4e", 0.3714, 0.627, 0.627]], "relaxed_in": "r²SCAN", "starting_structure": "a calculated one, made by putting other elements into a structure from the Materials Project or the Crystallography Open Database and relaxing it with the learned potential PET-OMat"}, "ground_state": {"method": "r²SCAN", "program": "dft", "energy_above_hull_meV_per_atom": 37, "band_gap_eV": 0.0, "band_gap_with_spin_orbit_eV": 0.0, "magnetic_order": "ferromagnetic"}, "notes_on_the_results": {"notes": ["It isn't counted as a half-metal in HSE06: the minority spin has a gap of 0.79 eV, but the Fermi level lies at or beyond its upper edge."]}, "run_times": {"this_property": ["HSE06 single point with band energies, 2 runs (12 atoms, 54 k-points, bands at 14 k-points, spin-polarised): 2.2 to 3.0 min each on 16 vCPUs (Intel Xeon).", "PBEsol+U single point, 2 runs (12 atoms, 12 k-points, spin-polarised): 12 to 18 s each on 4 vCPUs (Intel Xeon).", "PBEsol+U search for the lowest filling of the orbitals (12 atoms, 12 k-points, spin-polarised, light settings): 39 s on 4 vCPUs (Intel Xeon).", "Together these used 88 vCPU-minutes."]}}